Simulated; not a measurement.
{"step": "CH3C(CH)CHC(C)CH2* → CH3C(C)CHC(C)CH2* + H*", "face": "Ru(10-15)", "about": "Part of a network of reactions for the thermal atomic layer deposition of Ru on itself. The slab was cut from the crystal at rev-vdW-DF2's lattice (a = 2.711, c = 4.276 Å), and is 7.2 Å thick, with its lowest 50% of atoms held. It has narrow (0001) terraces, between steps of both close-packed sorts. In rev-vdW-DF2's tests of this slab with Cl, CO and an adatom, a finer k-mesh than the energies' moved an energy of adsorption by up to 0.01 eV (0.6%), a wider cell (where the site was the same) by 0.01 eV (0.6%), and more held layers by 0.13 eV (7.0%), where the percentages are of those energies' mean size.", "method": "Plane-wave PAW DFT in our DFT code. rev-vdW-DF2 made the structures and vibrations, from starts that learned potentials proposed, and r²SCAN+rVV10, optB88-vdW and RPBE are single points on those structures. optB88-vdW is close kin to rev-vdW-DF2, so their agreement shows little, and RPBE has no dispersion, so it binds large fragments too weakly. A star marks what is adsorbed. Each fragment is alone in its cell on a clean face, where a film that grows is crowded and rough. Energies are electronic, with no zero-point energy unless they say so. The slab is Ru80, with its lowest 40 atoms held, in a cell of 1.35 nm² by 25 Å, with a dipole correction. Its k-mesh is 2×2 shifted for structures and 3×3 for energies, which are extrapolated from a Gaussian smearing of 0.2 eV. Each energy had a search for lower electronic states. rev-vdW-DF2's also tested for a magnet, and the other methods have spin only where it found one. Wavenumbers are with the slab held still, so by the reduced mass the stretch of a bond to one of its atoms is too low, by up to about half where that atom is much the lighter. Reactants and products are each at their lowest found, and apart, from runs that aren't among those timed here. Atoms count as bonded within 1.22 times the sum of their covalent radii plus 0.1 Å, and hollows of different stacking aren't told apart.", "search": "The learned potential PET-MAD began 18 scans and 40 guesses with the bonds half made, and refined the lowest, which it also tried at 24 other places. Another learned potential climbed from 32 copies of the lowest tops. DFT tried 2 of the lowest paths, and a lower one may exist. Moves between sites and conformers are taken to be faster than the step. One calculator jumped between all these structures, which is the likely cause of any warning on its trajectory's energy.", "known_errors": ["Against 15 barriers of small molecules on Ru, Rh, Ir and NiAl, derived from measurements (three are those of functionals that match molecular beams, one of them RPBE), the mean absolute error was 0.41 eV (46% of the mean size) in rev-vdW-DF2, 0.50 (55%) in r²SCAN+rVV10, 0.35 (39%) in optB88-vdW and 0.16 (18%) in RPBE. On average rev-vdW-DF2 put the 7 from the gas 0.56 eV (77%) too low, the 5 splittings on the surface 0.29 eV (31%) too low and the 3 recombinations 0.28 eV (22%) too high. In rev-vdW-DF2, 29 differences between them of over 0.2 eV (0.87 on average) were 58% off, and 86% had the right sign. So rev-vdW-DF2 missed our pass mark (0.2 eV and 25%, with differences under 50% off and 85% right in sign). RPBE met it. Trends between faces are barely tested. No measured case had a halogen, a precursor or a large ligand, or was on Mo or a silicide.", "A random 162 steps were searched again on PET-MAD alone, about three times as hard and from another seed. In rev-vdW-DF2 its top was over 0.1 eV lower (about 14% of a typical barrier) in 24, and that much higher in 11. Only 10 of the lower ones were converged saddles that lead to the products, and those were at most 0.5 eV lower.", "As a test of the program alone, VASP made r²SCAN+rVV10 single points on the same structures for 1099 steps of smaller fragments without spin. Its barriers differed from our DFT code's by a mean 0.004 eV (0.6% of their mean size), and by at most 0.03."], "outcome": "The top is a saddle that was converged on DFT's forces, with a negative curvature along its mode. DFT relaxations from its two sides gave the structures before and after it. Those could stop at 0.05 eV/Å, so either may be a shelf and no true minimum.", "top_above_the_reactants_eV": {"rev-vdW-DF2": 0.59, "r²SCAN+rVV10": 0.63, "optB88-vdW": 0.65, "RPBE": 0.65, "range": "0.06 eV, 10% of their mean size (0.06 eV without RPBE)"}, "reaction_energy_eV": {"rev-vdW-DF2": -0.95, "r²SCAN+rVV10": -1.08, "optB88-vdW": -0.85, "RPBE": -0.65, "range": "0.43 eV, 49% of their mean size (0.23 eV without RPBE)", "signs": "agree"}, "rates": {"about": "By transition-state theory, at kT/h over the highest in free energy of the top and the two sides, with no tunnelling, diffusion or count of equivalent paths. Where two fragments meet, a constant is per site, and is to be multiplied by both coverages. The adsorbate's atoms vibrate harmonically on a rigid slab, with imaginary modes and those under 50 cm⁻¹ raised to that, which understates the entropy of what is loosely bound.", "°C": [200, 300, 400], "forward": {"rev-vdW-DF2_zero_point_change_to_the_top_eV": -0.14, "rev-vdW-DF2_prefactor_over_the_top_at_300_°C_per_s": "9.0e+12", "log10_rate_constant_per_s": {"rev-vdW-DF2": [8.1, 9.0, 9.7], "r²SCAN+rVV10": [7.7, 8.7, 9.4], "optB88-vdW": [7.5, 8.5, 9.2], "RPBE": [7.5, 8.5, 9.2], "range": [0.6, 0.5, 0.5], "range_without_RPBE": [0.6, 0.5, 0.5]}}, "backward": {"rev-vdW-DF2_zero_point_change_to_the_top_eV": 0.02, "rev-vdW-DF2_prefactor_over_the_top_at_300_°C_per_s": "1.2e+13", "log10_rate_constant_per_s": {"rev-vdW-DF2": [-3.7, -0.7, 1.4], "r²SCAN+rVV10": [-5.4, -2.1, 0.2], "optB88-vdW": [-3.2, -0.3, 1.7], "RPBE": [-1.1, 1.4, 3.2], "range": [4.3, 3.5, 3.0], "range_without_RPBE": [2.2, 1.8, 1.5]}}}, "in_rev-vdW-DF2": {"apart": {"CH3C(CH)CHC(C)CH2*": "C to 3 Ru (×2); C to 1 Ru (×4)", "CH3C(C)CHC(C)CH2*": "C to 3 Ru (×2); C to 2 Ru (×2); C to 1 Ru (×2); H to 1 Ru", "H*": "H to 2 Ru"}, "along_the_path": {"before": {"eV_against_the_top_on_the_structures_mesh": -0.58, "parting_C9–H10_Å": 1.12, "bonded": "C to 3 Ru (×2); C to 1 Ru (×4)"}, "top": {"eV_against_the_top_on_the_structures_mesh": 0.0, "parting_C9–H10_Å": 1.66, "bonded": "C to 3 Ru (×2); C to 1 Ru (×4); H to 1 Ru"}, "after": {"eV_against_the_top_on_the_structures_mesh": -0.35, "parting_C9–H10_Å": 2.96, "bonded": "C to 3 Ru (×2); C to 1 Ru (×4); H to 2 Ru"}}, "at_the_top": {"bonds_to_the_slab_Å": {"C1–Ru(s)": [2.05, 2.06, 2.07], "C2–Ru(s)": [2.32], "C3–Ru(s)": [2.18], "C6–Ru(s)": [2.16], "C8–Ru(s)": [2.19], "C9–Ru(s)": [2.01, 2.02, 2.11], "H10–Ru(s)": [1.68]}, "own_bonds_Å": {"C1–C2": 1.47, "C2–C3": 1.44, "C2–C6": 1.5, "C6–C8": 1.44, "C8–C9": 1.44, "C8–C11": 1.5}, "bader_charge_e": -1.13, "bader_charges_e": {"C1": -0.5, "C2": -0.06, "C3": -0.14, "C6": -0.12, "C8": -0.06, "C9": -0.43, "C11": 0.04}, "work_function_eV": {"clean": 4.87, "with_it": 4.4}, "d_band_centre_of_the_bonded_atoms_when_clean_eV": -1.46, "largest_move_of_a_slab_atom_Å": 0.17, "wavenumbers_cm-1": "797i 124 147 181 203 240 292 348 374 396 407 430 476 494 529 565 595 656 715 783 858 876 906 961 979 1010 1149 1206 1224 1263 1355 1361 1404 1422 1429 1767 2926 2989 3003 3017 3056 3094", "structure_Å": "C1 0.00 0.00 0.01; C2 0.93 -0.12 1.15; C3 1.31 -1.41 1.68; H4 0.63 -2.24 1.50; H5 1.84 -1.41 2.64; C6 1.53 1.10 1.77; H7 0.87 1.80 2.30; C8 2.96 1.16 1.91; C9 3.60 0.35 0.90; H10 5.24 0.61 0.84; C11 3.68 2.07 2.87; H12 4.64 2.41 2.46; H13 3.89 1.52 3.81; H14 3.07 2.95 3.12; Ru(s) 0.45 -1.33 -1.51; Ru(s) 0.16 1.44 -1.45; Ru(s) -1.93 -0.19 -0.63; Ru(s) 2.64 -1.15 -0.03; Ru(s) 2.37 1.74 -0.11; Ru(s) 4.74 0.54 -0.76"}}, "run_times": ["a search for a fragment's poses with the learned potential PET-MAD (94 atoms): 616 s on 16 vCPUs (AMD EPYC).", "a search for a step's saddles with the learned potential PET-MAD (94 atoms): 753 s on 16 vCPUs (AMD EPYC).", "rev-vdW-DF2 search for a saddle and its ends in our DFT code, with the learned potential PET-MAD choosing the steps (94 atoms): 791 s on 16 vCPUs (AMD EPYC).", "rev-vdW-DF2 relaxation of a slab in our DFT code (80 atoms): 45 s on 16 vCPUs (AMD EPYC).", "rev-vdW-DF2 single point on a slab in our DFT code, with a search for lower electronic states, 3 runs (80 to 94 atoms): 31 to 1,941 s each on 16 vCPUs (AMD EPYC, Intel Xeon).", "r²SCAN+rVV10 single point on a slab in our DFT code, with a search for lower electronic states, 2 runs (80 to 94 atoms): 170 to 461 s each on 16 vCPUs (AMD EPYC, Intel Xeon).", "optB88-vdW single point on a slab in our DFT code, with a search for lower electronic states, 2 runs (80 to 94 atoms): 45 to 89 s each on 16 vCPUs (AMD EPYC).", "RPBE single point on a slab in our DFT code, with a search for lower electronic states, 2 runs (80 to 94 atoms): 39 to 97 s each on 16 vCPUs (AMD EPYC, Intel Xeon).", "searches for saddles and their ends with a learned potential, and not DFT (94 atoms): 39 s on one shared H100.", "rev-vdW-DF2 force constants of an adsorbate by finite differences in our DFT code, 3 runs (94 atoms): 548 to 1,031 s each on 16 vCPUs (AMD EPYC, Intel Xeon)."]}